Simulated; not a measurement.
{"formula": "NiPtCuGa", "space_group": "Pmmm", "property": "electron–phonon coupling and superconductivity", "method": {"name": "Harmonic phonons and their coupling to the electrons by linear response in PBEsol, with spin–orbit coupling, and then the isotropic Eliashberg equations, with an assumed μ* of 0.13, the conventional value (arXiv:cond-mat/9604124), which we take at the phonons' root mean square energy", "program": "dft", "known_error": "In our tests on 11 heavy superconductors it gave 0.4 to 3.4 times the measured transition temperatures, and typically 0.8 times."}, "notes": ["The mesh of phonons stands for a supercell 11 Å wide. The electrons' smearing of 0.4 eV, with which the phonons were calculated, can hide a weak charge-density wave. For the sums over the Fermi surface, the phonons and their coupling were interpolated onto a much denser mesh.", "A transition temperature of zero means that none was found down to 0.1 K.", "It's in PBEsol since we don't run r²SCAN's linear response with spin–orbit coupling."], "caution": "Some of these results are doubtful; see the notes after them.", "values": {"electron_phonon_coupling_lambda": 0.15, "lambda_by_the_element_that_moves": {"Ni": 0.03, "Pt": 0.05, "Cu": 0.03, "Ga": 0.03}, "three_lowest_branches_share_of_lambda_percent": 45, "most_strongly_coupled_share_of_the_zone_that_gives_half_of_lambda_percent": 30, "superconducting_temperature_K": 0.0, "superconducting_temperature_at_other_mu_star_K": {"0.10": 0, "0.16": 0}, "superconducting_temperature_anisotropic_K": 0.0, "sommerfeld_coefficient_with_phonon_enhancement_mJ_per_K2_per_mol_of_formula_units": 3.1, "states_of_both_spins_at_fermi_level_per_eV_per_atom": 0.28, "plasma_energy_eV": 3.7, "root_mean_square_fermi_speed_1e6_m_per_s": 0.48, "coupling_weighted_logarithmic_mean_phonon_energy_meV": 14, "coupling_weighted_root_mean_square_phonon_energy_meV": 16, "lambda_times_mean_square_phonon_energy_meV2": 41, "phonon_energy_below_which_half_of_lambda_lies_meV": 14, "highest_phonon_energy_meV": 32}, "structure": {"cell": {"a": 3.561, "b": 3.777, "c": 3.785}, "sites": [["Ni", "1a", 0, 0, 0], ["Pt", "1g", 0, 0.5, 0.5], ["Cu", "1d", 0.5, 0, 0.5], ["Ga", "1f", 0.5, 0.5, 0]], "relaxed_in": "r²SCAN", "starting_structure": "a calculated one from the Alexandria database"}, "ground_state": {"method": "r²SCAN", "program": "dft", "energy_above_hull_meV_per_atom": 0, "magnetic_order": "none"}, "notes_on_the_results": {"notes": ["The values aren't for the structure given, but for the one to which it relaxes again in PBEsol without spin–orbit coupling, where its volume is 1.1% smaller.", "With an eighth of the points on the mesh for the Fermi surface, λ comes out 2% lower. The full mesh's density of states is within 3% of the converged one. The phonons' own mesh wasn't refined. At q = (0, 0, 0.5), q = (0, 0.5, 0), q = (0, 0.5, 0.5), q = (0.5, 0, 0.5), q = (0.5, 0.5, 0) and q = (0.5, 0.5, 0.5) in the reciprocal axes of the cell that is given, where a distortion would double the primitive cell, the phonons are merely interpolated, so an instability there could be missed."]}, "run_times": {"this_property": ["PBEsol single point (4 atoms, 180 k-points): 5 s on 4 vCPUs (Intel Xeon).", "PBEsol relaxation (4 atoms, 686 k-points, 6 steps): 15 s on 4 vCPUs (Intel Xeon).", "PBEsol relaxation (4 atoms, 4,200 k-points, 5 steps): 17 s on 16 vCPUs (Intel Xeon).", "PBEsol+SOC DFPT electron–phonon coupling with its ground state, Boltzmann resistivity and Eliashberg equations (4 atoms, 972 k-points, 36-point q-mesh, 18,432-point fine k- and q-mesh): 42 min on 60 vCPUs (Intel Xeon).", "Together these used 42 vCPU-hours."]}}